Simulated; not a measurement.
{"formula": "BaAgAuSiTe4", "space_group": "C2", "property": "band gap under pressure", "method": {"name": "r²SCAN+rVV10, from cells of slightly less and more volume with the shape and atoms relaxed, at 0 K", "program": "dft", "known_error": "In our tests of r²SCAN on nine mostly stiff crystals without moments, the gap's dE/d ln V was on average 1.0 eV from the measured one and its dE/dP 7 meV per GPa, though a soft crystal's error per GPa can be many times that."}, "notes": ["The slopes leave out spin–orbit coupling, which can change them.", "The remaining notes are on the crystal's structure and ground state.", "r²SCAN+rVV10 puts Cu's and Ag's filled d levels too high, so such a compound's gap is typically 0.6 to 1.1 eV too narrow, and can close."], "caution": "Some of these results are doubtful; see the notes after them.", "values": {"gap_slope_with_pressure_meV_per_GPa": null, "gap_slope_with_log_volume_eV": null, "least_direct_gap_slope_with_log_volume_eV": null, "hydrostatic_bulk_modulus_GPa": 25.9}, "structure": {"cell": {"a": 10.66, "b": 8.776, "c": 7.334, "beta": 131.82}, "sites": [["Ag", "2a", 0, 0, 0], ["Ba", "2b", 0, 0.6621, 0.5], ["Au", "2a", 0, 0.3273, 0], ["Si", "2b", 0, 0.1592, 0.5], ["Te", "4c", 0.1858, 0.3233, 0.8836], ["Te", "4c", 0.1899, -0.0048, 0.494]], "relaxed_in": "r²SCAN+rVV10", "starting_structure": "a calculated one from the Open Quantum Materials Database"}, "ground_state": {"method": "r²SCAN+rVV10", "program": "dft", "energy_above_hull_meV_per_atom": 33, "band_gap_eV": 0.25, "band_gap_with_spin_orbit_eV": 0.23, "magnetic_order": "none"}, "notes_on_the_results": {"notes": ["With 1% less and more volume (steps of 0.01 in ln V), and the shape and atoms relaxed, the pressure changes by +0.27 and −0.25 GPa, which is a bulk modulus of 25.9 GPa. Each 1% of volume changes a by 0.33%, b by 0.39% and c by −0.02%, and the angles too.", "The r²SCAN+rVV10 gap changes by −12 meV when squeezed and by +21 meV when stretched. Those make no single slope. The squeezed side alone gives a dE/d ln V of 1.16 eV and the stretched side 2.06, and neither counts as a result.", "The least direct gap changes by +6 meV when squeezed and by +5 meV when stretched. Those make no single slope. The squeezed side alone gives a dE/d ln V of −0.63 eV and the stretched side 0.47, and neither counts as a result.", "In this method a strain lowers the structure's energy, so it is mechanically unstable, and these results are for it with its symmetry kept."]}, "run_times": {"this_property": ["r²SCAN+rVV10 relaxation in a fixed cell, 7 runs (8 atoms, 180 k-points): from 18 s (1 step) to 55 s (4 steps) on 16 vCPUs (AMD EPYC), summing to 3.7 min.", "r²SCAN+rVV10 single point with band energies, 3 runs (8 atoms, 100 k-points): from 18 s (bands at 152 k-points) to 27 s (bands at 174 k-points) on 16 vCPUs (AMD EPYC), summing to 66 s.", "Together these used 77 vCPU-minutes."]}}